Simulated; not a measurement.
{"step": "MoOI2* → MoOI* + I*", "face": "Mo₅Si₃(110)", "about": "Part of a network of reactions for the thermal atomic layer deposition of Mo5Si3 on itself. The slab was cut from the crystal at rev-vdW-DF2's lattice (a = 9.661, c = 4.905 Å), and is 6.8 Å thick, with its lowest 39% of atoms held and Si outermost. In rev-vdW-DF2 it had the lowest surface energy of 18 endings of 3 low-index faces that aren't polar, each in its smallest cell, at chemical potentials midway between those of the film's equilibria with its two neighbouring solids. In rev-vdW-DF2's tests of this slab with Cl, CO and an adatom, a finer k-mesh than the energies' moved an energy of adsorption by up to 0.01 eV (0.7%), a wider cell (where the site was the same) by 0.010 eV (0.5%), and more held layers by 0.11 eV (5.8%), where the percentages are of those energies' mean size.", "method": "Plane-wave PAW DFT in our DFT code. rev-vdW-DF2 made the structures and vibrations, from starts that learned potentials proposed, and r²SCAN+rVV10, optB88-vdW and RPBE are single points on those structures. optB88-vdW is close kin to rev-vdW-DF2, so their agreement shows little, and RPBE has no dispersion, so it binds large fragments too weakly. A star marks what is adsorbed. Each fragment is alone in its cell on a clean face, where a film that grows is crowded and rough. Energies are electronic, with no zero-point energy unless they say so. The slab is Mo30Si24, with its lowest 21 atoms held, in a cell of 1.01 nm² by 22.5 Å, with a dipole correction. Its k-mesh is 2×2 shifted for structures and 3×3 for energies, which are extrapolated from a Gaussian smearing of 0.2 eV. Each energy had a search for lower electronic states. rev-vdW-DF2's also tested for a magnet, and the other methods have spin only where it found one. Wavenumbers are with the slab held still, so by the reduced mass the stretch of a bond to one of its atoms is too low, by up to about half where that atom is much the lighter. Reactants and products are each at their lowest found, and apart, from runs that aren't among those timed here. Atoms count as bonded within 1.22 times the sum of their covalent radii plus 0.1 Å, and hollows of different stacking aren't told apart.", "search": "The learned potential PET-MAD began 18 scans and 40 guesses with the bonds half made, and refined the lowest, which it also tried at 24 other places. Another learned potential climbed from 32 copies of the lowest tops. DFT tried 3 of the lowest paths, and a lower one may exist. Moves between sites and conformers are taken to be faster than the step. One calculator jumped between all these structures, which is the likely cause of any warning on its trajectory's energy.", "known_errors": ["Against 15 barriers of small molecules on Ru, Rh, Ir and NiAl, derived from measurements (three are those of functionals that match molecular beams, one of them RPBE), the mean absolute error was 0.41 eV (46% of the mean size) in rev-vdW-DF2, 0.50 (55%) in r²SCAN+rVV10, 0.35 (39%) in optB88-vdW and 0.16 (18%) in RPBE. On average rev-vdW-DF2 put the 7 from the gas 0.56 eV (77%) too low, the 5 splittings on the surface 0.29 eV (31%) too low and the 3 recombinations 0.28 eV (22%) too high. In rev-vdW-DF2, 29 differences between them of over 0.2 eV (0.87 on average) were 58% off, and 86% had the right sign. So rev-vdW-DF2 missed our pass mark (0.2 eV and 25%, with differences under 50% off and 85% right in sign). RPBE met it. Trends between faces are barely tested. No measured case had a halogen, a precursor or a large ligand, or was on Mo or a silicide.", "In all 26 whole reactions that were checked against tabulated enthalpies (of metal halides, carbonyls and RuO₄), all four methods put the way from the gaseous precursor to the film too far uphill, by a mean 1.6 to 1.9 eV a molecule (47% to 57% of the mean size). Their spread doesn't show this error, and how it's shared among the steps is unknown.", "A random 162 steps were searched again on PET-MAD alone, about three times as hard and from another seed. In rev-vdW-DF2 its top was over 0.1 eV lower (about 14% of a typical barrier) in 24, and that much higher in 11. Only 10 of the lower ones were converged saddles that lead to the products, and those were at most 0.5 eV lower.", "As a test of the program alone, VASP made r²SCAN+rVV10 single points on the same structures for 1099 steps of smaller fragments without spin. Its barriers differed from our DFT code's by a mean 0.004 eV (0.6% of their mean size), and by at most 0.03."], "outcome": "The top is a saddle that was converged on DFT's forces, with a negative curvature along its mode. DFT relaxations from its two sides gave the structures before and after it. Those could stop at 0.05 eV/Å, so either may be a shelf and no true minimum.", "top_above_the_reactants_eV": {"rev-vdW-DF2": 1.02, "r²SCAN+rVV10": 1.21, "optB88-vdW": 0.97, "RPBE": 0.72, "range": "0.49 eV, 50% of their mean size (0.24 eV without RPBE)"}, "reaction_energy_eV": {"rev-vdW-DF2": -0.12, "r²SCAN+rVV10": -0.07, "optB88-vdW": -0.17, "RPBE": -0.16, "range": "0.10 eV, 77% of their mean size (0.10 eV without RPBE)", "signs": "agree"}, "rates": {"about": "By transition-state theory, at kT/h over the highest in free energy of the top and the two sides, with no tunnelling, diffusion or count of equivalent paths. Where two fragments meet, a constant is per site, and is to be multiplied by both coverages. The adsorbate's atoms vibrate harmonically on a rigid slab, with imaginary modes and those under 50 cm⁻¹ raised to that, which understates the entropy of what is loosely bound.", "°C": [200, 300, 400], "forward": {"rev-vdW-DF2_zero_point_change_to_the_top_eV": -0.02, "rev-vdW-DF2_prefactor_over_the_top_at_300_°C_per_s": "1.5e+13", "log10_rate_constant_per_s": {"rev-vdW-DF2": [2.5, 4.4, 5.7], "r²SCAN+rVV10": [0.4, 2.7, 4.3], "optB88-vdW": [3.1, 4.9, 6.1], "RPBE": [5.6, 7.0, 7.9], "range": [5.2, 4.3, 3.6], "range_without_RPBE": [2.7, 2.2, 1.8]}}, "backward": {"rev-vdW-DF2_zero_point_change_to_the_top_eV": 0.0, "rev-vdW-DF2_prefactor_over_the_top_at_300_°C_per_s": "7.5e+12", "log10_rate_constant_per_s": {"rev-vdW-DF2": [0.7, 2.9, 4.4], "r²SCAN+rVV10": [-0.8, 1.6, 3.3], "optB88-vdW": [0.8, 2.9, 4.4], "RPBE": [3.4, 5.1, 6.2], "range": [4.2, 3.5, 2.9], "range_without_RPBE": [1.6, 1.3, 1.1]}}}, "in_rev-vdW-DF2": {"apart": {"MoOI2*": "Mo to 3 Mo and 3 Si; I to 2 Mo (×2); O to 1 Si", "MoOI*": "Mo to 3 Mo and 3 Si; I to 2 Mo; O to 2 Mo", "I*": "I to 2 Mo"}, "along_the_path": {"before": {"eV_against_the_top_on_the_structures_mesh": -0.62, "parting_Mo1–I2_Å": 3.27, "bonded": "Mo to 3 Mo and 3 Si; I to 2 Mo (×2)"}, "top": {"eV_against_the_top_on_the_structures_mesh": 0.0, "parting_Mo1–I2_Å": 4.23, "bonded": "Mo to 3 Mo and 3 Si; I to 1 Mo and 1 Si; I to 2 Mo"}, "after": {"eV_against_the_top_on_the_structures_mesh": -0.01, "parting_Mo1–I2_Å": 4.42, "bonded": "Mo to 3 Mo and 3 Si; I to 1 Mo and 1 Si; I to 2 Mo"}}, "at_the_top": {"bonds_to_the_slab_Å": {"Mo1–Si(s)": [2.48, 2.51, 2.56], "Mo1–Mo(s)": [3.01, 3.15, 3.31], "I2–Si(s)": [2.87], "I2–Mo(s)": [2.89], "I3–Mo(s)": [2.81, 2.87]}, "own_bonds_Å": {"Mo1–I3": 2.9, "Mo1–O4": 1.7}, "bader_charge_e": -0.32, "bader_charges_e": {"Mo1": 1.04, "I2": -0.29, "I3": -0.28, "O4": -0.79}, "work_function_eV": {"clean": 4.92, "with_it": 5.16}, "d_band_centre_of_the_bonded_atoms_when_clean_eV": -0.34, "largest_move_of_a_slab_atom_Å": 0.15, "wavenumbers_cm-1": "19i 42 64 76 98 107 118 135 154 185 238 914", "structure_Å": "Mo1 0.00 0.00 1.00; I2 0.40 -4.13 1.85; I3 -2.77 0.61 1.56; O4 0.30 -0.66 2.54; Mo(s) 0.45 0.78 -2.02; Si(s) -1.14 -1.09 -0.96; Mo(s) 1.56 -1.62 -1.00; Mo(s) -2.08 1.69 -0.94; Si(s) 2.16 0.78 0.05; Si(s) 0.33 2.39 0.13; Mo(s) -0.25 -3.69 -0.93; Si(s) -0.83 -6.01 0.06; Mo(s) -3.91 -0.31 -0.91"}}, "run_times": ["a search for a fragment's poses with the learned potential PET-MAD (58 atoms): 511 s on 16 vCPUs (Intel Xeon).", "a search for a step's saddles with the learned potential PET-MAD (58 atoms): 949 s on 16 vCPUs (Intel Xeon).", "rev-vdW-DF2 search for a saddle and its ends in our DFT code, with the learned potential PET-MAD choosing the steps, 2 runs (58 atoms): 286 to 948 s each on 16 vCPUs (AMD EPYC).", "rev-vdW-DF2 relaxation of a slab in our DFT code (54 atoms): 20 s on 16 vCPUs (AMD EPYC).", "rev-vdW-DF2 single point on a slab in our DFT code, with a search for lower electronic states, 3 runs (54 to 58 atoms): 14 to 296 s each on 16 vCPUs (AMD EPYC, Intel Xeon).", "r²SCAN+rVV10 single point on a slab in our DFT code, with a search for lower electronic states, 2 runs (54 to 58 atoms): 105 to 152 s each on 16 vCPUs (Intel Xeon).", "optB88-vdW single point on a slab in our DFT code, with a search for lower electronic states, 2 runs (54 to 58 atoms): 19 to 42 s each on 16 vCPUs (AMD EPYC, Intel Xeon).", "RPBE single point on a slab in our DFT code, with a search for lower electronic states, 2 runs (54 to 58 atoms): 16 to 42 s each on 16 vCPUs (AMD EPYC, Intel Xeon).", "searches for saddles and their ends with a learned potential, and not DFT (58 atoms): 18 s on one shared H100.", "rev-vdW-DF2 force constants of an adsorbate by finite differences in our DFT code (58 atoms): 285 s on 16 vCPUs (AMD EPYC)."]}